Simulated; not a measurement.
{"formula": "AgSi2BO6", "space_group": "C2/c", "property": "Bader charges", "method": {"name": "r²SCAN, with Bader's analysis of the density", "program": "our DFT code", "known_error": "In our tests on over 100 crystals, our DFT code's and VASP's mean charges of an element differed by 0.01 e in the median, and by about 0.3 e at most, in perchlorates, where our DFT code's match a calculation with all the electrons."}, "notes": ["Sites are numbered by element in the order of the structure's list, and are given only where an element's atoms differ by 0.05 e or more.", "A Bader charge is not an oxidation state: in a salt it's usually smaller, and in an alloy it also counts how the atoms share the space.", "Our own script averages the atoms' charges, and gives any maximum of the density on a bond between two like atoms of a non-metal or metalloid to those atoms.", "The remaining notes are on the crystal's structure and ground state.", "r²SCAN puts Cu's and Ag's filled d levels too high, so such a compound's gap is typically 0.8 to 1.5 eV too narrow, and can close."], "values": {"mean_charges_e": {"Ag": 0.71, "Si": 3.35, "B": 2.46, "O": -1.65}, "charges_of_unlike_sites_e": {"O1": -1.65, "O2": -1.6, "O3": -1.69}, "mean_basin_volumes_Å3": {"Ag": 20.5, "Si": 2.7, "B": 1.1, "O": 15.0}}, "structure": {"cell": {"a": 9.721, "b": 10.216, "c": 5.421, "beta": 119.3}, "sites": [["Ag", "4e", 0, 0.1242, 0.25], ["Si", "8f", 0.204, 0.4157, 0.1004], ["B", "4e", 0, 0.7824, 0.25], ["O", "8f", 0.0841, 0.2939, 0.0065], ["O", "8f", 0.1122, 0.1304, 0.7161], ["O", "8f", 0.1766, 0.4944, 0.8195]], "relaxed_in": "r²SCAN", "starting_structure": "a calculated one from the Alexandria database"}, "ground_state": {"method": "r²SCAN", "program": "our DFT code", "energy_above_hull_meV_per_atom": 37, "magnetic_order": "none"}, "run_times": {"this_property": ["Our DFT code, r²SCAN single point with Bader charges (20 atoms, 168 k-points): 14 s on 16 vCPUs (AMD EPYC)."]}}